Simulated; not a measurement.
{"formula": "TaNbO4", "space_group": "C2/m", "property": "Bader charges", "method": {"name": "r²SCAN, with Bader's analysis of the density", "program": "our DFT code", "known_error": "In our tests on over 100 crystals, our DFT code's and VASP's mean charges of an element differed by 0.01 e in the median, and by about 0.3 e at most, in perchlorates, where our DFT code's match a calculation with all the electrons."}, "notes": ["Sites are numbered by element in the order of the structure's list, and are given only where an element's atoms differ by 0.05 e or more.", "A Bader charge is not an oxidation state: in a salt it's usually smaller, and in an alloy it also counts how the atoms share the space.", "Our own script averages the atoms' charges, and gives any maximum of the density on a bond between two like atoms of a non-metal or metalloid to those atoms.", "The values leave out spin–orbit coupling."], "caution": "The crystal's structure or ground state is in some doubt; see the notes after the results.", "values": {"mean_charges_e": {"Ta": 2.91, "Nb": 2.07, "O": -1.25}, "charges_of_unlike_sites_e": {"O1": -1.23, "O2": -1.15, "O3": -1.33, "O4": -1.28}, "mean_basin_volumes_Å3": {"Ta": 10.0, "Nb": 11.9, "O": 14.4}}, "structure": {"cell": {"a": 13.19, "b": 3.872, "c": 6.874, "beta": 112.17}, "sites": [["Ta", "4i", 0.1939, 0, 0.267], ["Nb", "4i", 0.088, 0, 0.6561], ["O", "4i", 0.0657, 0, 0.3334], ["O", "4i", 0.1378, 0, 0.9872], ["O", "4i", 0.2678, 0, 0.6558], ["O", "4i", 0.359, 0, 0.3294]], "relaxed_in": "r²SCAN", "starting_structure": "a calculated one from the Open Quantum Materials Database"}, "ground_state": {"method": "r²SCAN", "program": "our DFT code", "energy_above_hull_meV_per_atom": 58, "magnetic_order": "none"}, "notes_on_the_results": {"notes": ["The remaining notes are on the crystal's structure and ground state.", "Only estimates put some other structures of this formula higher, so one may still be lower. They rest partly on stored DFT results in our DFT code's r²SCAN+rVV10 and VASP's r²SCAN, shifted by a fit to the scale of our DFT code's r²SCAN, and partly on a structure that a learned potential relaxed, and DFT didn't.", "In r²SCAN, a gap as narrow as this crystal's is often half the real one, or less."]}, "run_times": {"this_property": ["Our DFT code, r²SCAN single point with Bader charges (12 atoms, 270 k-points): 16 s on 4 vCPUs (AMD EPYC)."]}}